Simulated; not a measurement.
{"formula": "Ti2Rh3Ir3", "space_group": "Pm", "property": "plasma frequency and Fermi velocity", "method": {"name": "r²SCAN", "program": "The DFT code and BoltzTraP2 26.3.1", "known_error": "In our tests on 28 metals, its plasma frequencies missed the measured ones by 13% in the median and were mostly too high, most of all in the magnets Fe and FeSn, at 1.7 and 2.6 times the measured."}, "notes": ["BoltzTraP2 interpolated the bands from 1434 irreducible k-points. The sums over the Fermi surface are at 300 K, without spin–orbit coupling. The plasma frequency is Drude's, unscreened. All electrons are taken to have one mean free path λ, which isn't calculated. Correlations that make electrons heavier are left out."], "caution": "The crystal's structure or ground state is in some doubt; see the notes after the results.", "structure": {"cell": {"a": 5.458, "b": 4.369, "c": 5.473, "beta": 119.76}, "sites": [["Ti", "1a", 0, 0, 0], ["Ti", "1b", 0.3344, 0.5, 0.6724], ["Rh", "1a", 0.502, 0, 0.5041], ["Rh", "1a", 0.9986, 0, 0.5022], ["Rh", "1b", 0.8346, 0.5, 0.1709], ["Ir", "1a", 0.5025, 0, 0.0054], ["Ir", "1b", 0.3366, 0.5, 0.1704], ["Ir", "1b", 0.8335, 0.5, 0.6672]], "relaxed_in": "r²SCAN", "starting_structure": "a calculated one from the Open Quantum Materials Database"}, "values": {"plasma_frequency_eV": 4.69, "rms_fermi_velocity_1e5_m_per_s": 4.22, "resistivity_times_mean_free_path_1e-16_ohm_m2": 10.2, "lowest_plasma_frequency_eV": 4.58, "highest_plasma_frequency_eV": 4.81, "resistivity_times_mean_free_path_along_best_axis_1e-16_ohm_m2": 9.83, "resistivity_times_mean_free_path_along_worst_axis_1e-16_ohm_m2": 10.8}, "ground_state": {"method": "r²SCAN", "program": "dft", "energy_above_hull_meV_per_atom": 37, "magnetic_order": "none"}, "notes_on_the_results": {"notes": ["The plasma frequency is 4.81 eV at 7° from [101], 4.68 along b and 4.58 at 8° from [10−1], with a root mean square of 4.69. On their own k-mesh, these sums have 0.67 states per eV and atom at the Fermi level.", "The resistivity times λ is 9.83 × 10⁻¹⁶ Ω m² along b, 10.1 at 8° from [101] and 10.8 at 9° from [10−1], with a harmonic mean of 10.2.", "The remaining notes are on the crystal's structure and ground state.", "Another structure of this formula, one from Alexandria in space group Pmmm, lies 36 meV per atom below the crystal."]}, "run_times": {"this_property": ["r²SCAN single point with band energies, 6 runs (8 atoms, 441 k-points): from 18 s (bands at 198 k-points) to 38 s (bands at 717 k-points) on 16 vCPUs (Intel Xeon), summing to 2.6 min.", "BoltzTraP2, band interpolation and Boltzmann transport, 3 runs (8 atoms, 8 bands): from 8 s (198 irreducible k-points) to 18 s (1,434 irreducible k-points) on 4 vCPUs (AMD EPYC), summing to 37 s.", "Together these used 44 vCPU-minutes."]}}